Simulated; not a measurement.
{"material": "Y₅Si₃ on InAlAs₂(001)", "family": "metallic compounds on III–V and II–VI semiconductors", "design": {"semiconductor": "InAlAs2", "face": "(001)", "contact": "Y5Si3"}, "name": "Y₅Si₃ on InAlAs₂(001)", "semiconductor": "InAlAs2", "semiconductor_face": "(001)", "contact": "Y5Si3", "contact_structure": "Mn₅Si₃ type", "contact_space_group": "P6_3/mcm", "spin": "none, so any magnetic order is left out", "terminating_element": null, "segregated_element": null, "method": "Periodic cells of alternating semiconductor and contact, each with two interfaces and its own orientation of the contact, which takes the strain. The learned potential PET-MAD chose each cell's endings and arrangement. Our DFT code then relaxed all but the semiconductor's middle in r²SCAN (PAW, 480 eV). A barrier joins r²SCAN's Fermi level to the bulk's HSE06 band edges through the electrostatic potential in that middle, with spin–orbit coupling in the valence edge. It and the interface energy are means of the cell's two interfaces. The interface energy is against the bulk semiconductor and the strained contact, whose strain energy is the learned potential's, at the chemical potentials given, which are in the middle of any range that is left free, and against the pure element for any added atoms. That with no reservoir has each cell at the potentials that favour it least, of those that the two crystals allow with the difference between the two mixed elements held as given. A relaxation has settled once its forces are under 0.12 eV/Å and the next step promises under 0.03 eV, or once they are under 0.35 eV/Å and two steps have gained under 0.03 eV.", "check_against_measurements": {"summary": "This method failed its comparison with measurements on such contacts. Against 47 published barriers of cleanly laid contacts on III–V crystals, nearly all pure metals and two on an antimony-covered face, it was 0.30 eV off (root mean square), and 0.19 eV too low on average. The difference between two contacts on one crystal was 0.22 eV off, which is worse than the 0.17 eV of predicting none, though the difference between two semiconductors under one metal did beat that. These compounds, the ordered alloys and interface energies are unchecked. So these values are this method's, and aren't known to be a real contact's.", "properties": {}}, "notes": ["arsenic's chemical potential is against its layers as r²SCAN relaxed them, which lie much further apart than in grey arsenic", "every interface is clean and at 0 K; the search lets the outer 3 to 4 Å of each crystal mix, which for a reactive metal can take up most or all of the contact, as that may be only 11 Å thick", "the search is short and can miss the lowest arrangement, and the barriers have no image lowering or band bending", "the k-mesh is shifted to leave out the zone's centre, so states at a band's very edge aren't sampled; a negative barrier means that the Fermi level lies in the band, and its size is rough", "VASP supplied the band edges' small steps from the k-mesh to the true extrema, and the spin–orbit shift", "the two mixed elements' chemical potentials differ as the energies of formation of InAs and AlAs do, or as nearly as the contact allows", "InAlAs₂ is an ordered crystal, which stands for the alloy with equal parts"], "caution": "Some of these results are doubtful; see the notes after them.", "electron_barrier_eV": 0.35, "hole_barrier_eV": 1.01, "hse06_band_gap_eV": 1.36, "interface_energy_J_per_m2": -0.9, "interface_energy_with_no_reservoir_J_per_m2": -0.16, "values_are": "means over the cells", "cells_without_a_result": 0, "barrier_standard_error_eV": 0.15, "barrier_standard_error_is": "from the difference between a cell's two interfaces", "chemical_potentials_against_the_elements_eV": {"In": -0.37, "Al": -0.85, "As": -0.37, "Y": -0.65, "Si": -1.08}, "cells": [{"contact_face": "(10-10)", "contact_strains_percent": [-1.7, -2.6], "area_angstrom2": 103.6, "formula": "Al23As56In24Si26Y53", "electron_barrier_eV": 0.35, "hole_barrier_eV": 1.01, "interface_energy_J_per_m2": -0.9, "rough_electron_barriers_at_the_semiconductors_upper_and_lower_faces_from_the_field_in_its_middle_eV": [0.51, 0.2], "depth_of_the_deepest_atom_whose_bonding_differs_from_the_bulks_angstrom": 4.4, "k_mesh": [4, 2, 1], "largest_force_eV_per_angstrom": 0.057, "relaxation_settled": true, "thickest_mixed_layer_angstrom": 6.4, "contact_atoms": 79, "contact_atoms_over_3.6_angstrom_from_the_semiconductors": 46, "structure_from_the_learned_potential": {"lattice_angstrom": [[8.311, 0.0, 0.0], [0.0, 12.467, 0.0], [1.179, 5.883, 43.725]], "species": ["As", "Si", "Y", "Y", "Si", "Si", "As", "Y", "Y", "As", "Si", "Y", "Y", "Y", "Y", "Y", "As", "As", "As", "As", "Y", "Y", "As", "In", "In", "In", "In", "Y", "As", "In", "As", "As", "In", "As", "As", "As", "Al", "Al", "Al", "Al", "Al", "Al", "As", "As", "As", "As", "As", "As", "In", "In", "In", "In", "In", "In", "As", "As", "As", "As", "As", "As", "Al", "Al", "Al", "Al", "Al", "Al", "As", "As", "As", "As", "As", "As", "In", "In", "In", "In", "In", "In", "As", "As", "As", "As", "As", "As", "Al", "Al", "Al", "Al", "Al", "Al", "As", "As", "As", "As", "As", "As", "In", "In", "In", "In", "In", "In", "As", "As", "As", "As", "As", "As", "Al", "Al", "Al", "Al", "Y", "As", "Al", "As", "Y", "As", "As", "Y", "Y", "Y", "Si", "As", "As", "Si", "Y", "Y", "Y", "Y", "Y", "Y", "Y", "Y", "Si", "Si", "Si", "Si", "Si", "Si", "Si", "Si", "Y", "Y", "Y", "Y", "Y", "Y", "Y", "Y", "Si", "Si", "Si", "Si", "Y", "Y", "Y", "Y", "Y", "Y", "Y", "Y", "Y", "Y", "Y", "Y", "Si", "Si", "Si", "Si", "Si", "Si", "Si", "Si", "Y", "Y", "Y", "Y", "Y", "Y", "Y", "Y"], "cartesian_positions_angstrom": [[7.271, 3.737, -16.254], [0.732, 7.16, -15.904], [6.182, 6.357, -15.782], [6.002, 0.75, -15.925], [0.68, 0.239, -15.905], [7.501, 10.706, -15.817], [3.968, 2.606, -15.913], [2.006, 10.04, -15.513], [1.765, 4.268, -15.76], [4.422, 8.464, -14.993], [-0.032, 2.156, -14.612], [2.737, 1.322, -13.943], [5.714, 3.396, -13.626], [7.188, 8.602, -13.634], [2.351, 6.984, -13.459], [7.878, 11.996, -13.029], [7.349, 5.809, -12.992], [5.262, 0.561, -13.002], [3.077, 4.271, -13.157], [1.375, 9.533, -12.538], [3.736, 11.001, -11.889], [0.558, 3.547, -12.077], [1.572, 0.762, -11.528], [6.497, 9.788, -10.73], [6.181, 2.51, -10.519], [6.546, 6.813, -10.507], [2.385, 5.572, -10.508], [1.736, 8.491, -9.825], [4.144, 10.21, -9.019], [1.885, 11.97, -9.2], [0.151, 6.297, -8.68], [4.416, 6.174, -8.845], [2.168, 2.781, -9.619], [8.14, 2.15, -8.547], [8.098, 10.292, -8.628], [4.392, 2.048, -8.568], [-0.127, 0.018, -7.225], [8.346, 4.231, -7.23], [8.227, 8.25, -7.165], [4.128, -0.115, -7.361], [4.309, 4.182, -7.266], [4.199, 8.222, -7.413], [6.132, -0.033, -5.894], [6.309, 4.192, -5.86], [6.152, 8.311, -5.902], [2.041, -0.025, -5.942], [2.165, 4.169, -5.95], [2.11, 8.316, -5.981], [6.233, 10.389, -4.298], [6.233, 2.078, -4.298], [6.233, 6.233, -4.298], [2.078, 10.389, -4.298], [2.078, 2.078, -4.298], [2.078, 6.233, -4.298], [0.0, 10.389, -2.695], [0.0, 2.078, -2.695], [0.0, 6.233, -2.695], [4.156, 10.389, -2.695], [4.156, 2.078, -2.695], [4.156, 6.233, -2.695], [0.0, 0.0, -1.348], [8.311, 4.156, -1.348], [8.311, 8.311, -1.348], [4.156, 0.0, -1.348], [4.156, 4.156, -1.348], [4.156, 8.311, -1.348], [6.233, 0.0, 0.0], [6.233, 4.156, 0.0], [6.233, 8.311, 0.0], [2.078, 0.0, 0.0], [2.078, 4.156, 0.0], [2.078, 8.311, 0.0], [6.233, 10.389, 1.603], [6.233, 2.078, 1.603], [6.233, 6.233, 1.603], [2.078, 10.389, 1.603], [2.078, 2.078, 1.603], [2.078, 6.233, 1.603], [0.0, 10.389, 3.206], [0.0, 2.078, 3.206], [0.0, 6.233, 3.206], [4.156, 10.389, 3.206], [4.156, 2.078, 3.206], [4.156, 6.233, 3.206], [0.0, 0.0, 4.554], [8.311, 4.156, 4.554], [8.311, 8.311, 4.554], [4.156, 0.0, 4.554], [4.156, 4.156, 4.554], [4.156, 8.311, 4.554], [6.24, -0.001, 5.882], [6.227, 4.289, 5.885], [6.236, 8.216, 5.971], [2.097, -0.005, 5.875], [2.054, 4.2, 5.945], [2.069, 8.242, 5.904], [6.29, 2.168, 7.329], [2.295, 10.355, 7.399], [6.306, 10.375, 7.445], [2.093, 2.062, 7.462], [1.828, 6.257, 7.651], [6.306, 6.183, 7.76], [0.196, 10.209, 8.934], [4.283, 2.011, 8.964], [8.27, 2.181, 9.01], [3.99, 6.231, 9.107], [4.23, 10.247, 9.235], [8.261, 6.165, 9.592], [0.023, 12.417, 9.933], [3.577, 4.035, 10.1], [4.159, 12.441, 10.299], [0.791, 3.917, 10.629], [6.62, 10.008, 10.927], [1.979, 0.586, 11.278], [3.815, 6.472, 11.54], [5.214, 4.489, 12.177], [7.427, 6.331, 12.429], [5.2, 8.199, 12.505], [5.166, 11.936, 12.526], [2.947, 10.1, 12.582], [7.664, 0.555, 12.85], [2.867, 3.138, 12.891], [0.078, 3.499, 13.138], [1.883, 6.589, 13.118], [0.176, 9.926, 13.192], [2.054, 0.343, 13.558], [6.182, 9.775, 14.698], [4.216, 6.577, 14.704], [6.18, 3.56, 14.802], [4.268, 0.369, 15.046], [1.046, 8.188, 15.414], [1.041, 5.056, 15.483], [1.008, 1.973, 15.608], [1.055, 11.284, 15.65], [6.841, 6.609, 15.806], [3.579, 9.728, 15.856], [3.578, 3.479, 15.895], [6.887, 0.398, 15.969], [2.677, 6.633, 17.466], [2.7, 0.407, 17.625], [7.729, 9.685, 17.497], [7.733, 3.556, 17.56], [5.235, 11.286, 17.949], [5.19, 5.068, 17.892], [5.212, 8.166, 17.848], [5.253, 1.965, 17.994], [0.026, 6.603, 18.558], [0.051, 0.399, 18.69], [2.082, 9.72, 18.585], [2.078, 3.495, 18.642], [6.098, 6.606, 20.382], [6.107, 0.392, 20.452], [4.325, 9.739, 20.386], [4.322, 3.509, 20.449], [3.09, 6.596, 20.367], [3.096, 0.416, 20.475], [7.331, 9.724, 20.369], [7.341, 3.508, 20.456], [0.033, 6.627, 22.159], [0.035, 0.395, 22.28], [2.069, 9.728, 22.155], [2.103, 3.486, 22.29], [5.158, 11.318, 22.886], [5.238, 5.042, 22.941], [5.18, 8.172, 22.832], [5.25, 1.95, 22.993], [2.693, 6.606, 23.25], [2.703, 0.494, 23.37], [7.755, 9.728, 23.214], [7.741, 3.45, 23.36], [6.833, 6.646, 24.864], [6.854, 0.35, 25.05], [3.54, 9.722, 24.877], [3.662, 3.512, 25.141], [1.149, 11.323, 25.226], [1.029, 5.064, 25.207], [1.094, 8.144, 25.216], [1.04, 1.995, 25.506], [4.147, 6.591, 25.947], [4.213, 0.548, 26.161], [6.265, 9.738, 25.724], [6.304, 3.442, 26.226]]}, "structure_relaxed_in_r2scan": {"lattice_angstrom": [[8.311, 0.0, 0.0], [0.0, 12.467, 0.0], [1.218, 5.889, 43.645]], "species": ["As", "Si", "Y", "Y", "Si", "Si", "As", "Y", "Y", "As", "Si", "Y", "Y", "Y", "Y", "Y", "As", "As", "As", "As", "Y", "Y", "As", "In", "In", "In", "In", "Y", "As", "In", "As", "As", "In", "As", "As", "As", "Al", "Al", "Al", "Al", "Al", "Al", "As", "As", "As", "As", "As", "As", "In", "In", "In", "In", "In", "In", "As", "As", "As", "As", "As", "As", "Al", "Al", "Al", "Al", "Al", "Al", "As", "As", "As", "As", "As", "As", "In", "In", "In", "In", "In", "In", "As", "As", "As", "As", "As", "As", "Al", "Al", "Al", "Al", "Al", "Al", "As", "As", "As", "As", "As", "As", "In", "In", "In", "In", "In", "In", "As", "As", "As", "As", "As", "As", "Al", "Al", "Al", "Al", "Y", "As", "Al", "As", "Y", "As", "As", "Y", "Y", "Y", "Si", "As", "As", "Si", "Y", "Y", "Y", "Y", "Y", "Y", "Y", "Y", "Si", "Si", "Si", "Si", "Si", "Si", "Si", "Si", "Y", "Y", "Y", "Y", "Y", "Y", "Y", "Y", "Si", "Si", "Si", "Si", "Y", "Y", "Y", "Y", "Y", "Y", "Y", "Y", "Y", "Y", "Y", "Y", "Si", "Si", "Si", "Si", "Si", "Si", "Si", "Si", "Y", "Y", "Y", "Y", "Y", "Y", "Y", "Y"], "cartesian_positions_angstrom": [[7.231, 3.766, -16.192], [0.679, 7.126, -15.865], [6.111, 6.393, -15.714], [5.965, 0.682, -15.813], [0.613, 0.227, -15.883], [7.466, 10.664, -15.784], [3.966, 2.553, -15.793], [1.952, 10.037, -15.515], [1.772, 4.194, -15.745], [4.415, 8.561, -14.778], [-0.039, 2.134, -14.586], [2.721, 1.205, -13.866], [5.663, 3.389, -13.59], [7.248, 8.593, -13.605], [2.289, 6.942, -13.436], [7.882, 11.96, -13.039], [7.299, 5.8, -12.932], [5.264, 0.556, -12.82], [3.043, 4.251, -13.107], [1.403, 9.553, -12.515], [4.1, 10.537, -12.415], [0.528, 3.505, -12.072], [1.394, 0.826, -11.482], [6.556, 9.725, -10.665], [6.18, 2.479, -10.517], [6.55, 6.774, -10.464], [2.38, 5.537, -10.525], [1.797, 8.477, -9.83], [4.203, 10.192, -9.053], [1.99, 11.905, -9.334], [0.172, 6.298, -8.636], [4.389, 6.176, -8.817], [2.145, 2.761, -9.6], [8.11, 2.171, -8.505], [8.177, 10.317, -8.618], [4.401, 2.092, -8.559], [-0.1, 0.041, -7.224], [8.34, 4.241, -7.21], [8.254, 8.264, -7.15], [4.103, -0.093, -7.407], [4.308, 4.209, -7.262], [4.209, 8.234, -7.42], [6.129, -0.035, -5.918], [6.301, 4.192, -5.843], [6.164, 8.316, -5.897], [2.053, -0.017, -5.933], [2.166, 4.171, -5.935], [2.129, 8.315, -5.962], [6.233, 10.389, -4.298], [6.233, 2.078, -4.298], [6.233, 6.233, -4.298], [2.078, 10.389, -4.298], [2.078, 2.078, -4.298], [2.078, 6.233, -4.298], [0.0, 10.389, -2.695], [0.0, 2.078, -2.695], [0.0, 6.233, -2.695], [4.156, 10.389, -2.695], [4.156, 2.078, -2.695], [4.156, 6.233, -2.695], [0.0, 0.0, -1.348], [8.311, 4.156, -1.348], [8.311, 8.311, -1.348], [4.156, 0.0, -1.348], [4.156, 4.156, -1.348], [4.156, 8.311, -1.348], [6.233, 0.0, 0.0], [6.233, 4.156, 0.0], [6.233, 8.311, 0.0], [2.078, 0.0, 0.0], [2.078, 4.156, 0.0], [2.078, 8.311, 0.0], [6.233, 10.389, 1.603], [6.233, 2.078, 1.603], [6.233, 6.233, 1.603], [2.078, 10.389, 1.603], [2.078, 2.078, 1.603], [2.078, 6.233, 1.603], [0.0, 10.389, 3.206], [0.0, 2.078, 3.206], [0.0, 6.233, 3.206], [4.156, 10.389, 3.206], [4.156, 2.078, 3.206], [4.156, 6.233, 3.206], [0.0, 0.0, 4.554], [8.311, 4.156, 4.554], [8.311, 8.311, 4.554], [4.156, 0.0, 4.554], [4.156, 4.156, 4.554], [4.156, 8.311, 4.554], [6.241, 0.008, 5.874], [6.228, 4.294, 5.885], [6.239, 8.216, 5.969], [2.095, -0.003, 5.864], [2.062, 4.221, 5.934], [2.072, 8.255, 5.904], [6.297, 2.174, 7.342], [2.257, 10.374, 7.417], [6.306, 10.381, 7.443], [2.111, 2.072, 7.444], [1.828, 6.272, 7.657], [6.311, 6.181, 7.782], [0.177, 10.216, 8.949], [4.28, 1.988, 8.964], [8.306, 2.176, 8.978], [3.987, 6.226, 9.112], [4.23, 10.249, 9.178], [8.275, 6.145, 9.588], [-0.05, 12.43, 9.972], [3.627, 4.025, 10.104], [4.091, 12.413, 10.302], [0.804, 3.892, 10.612], [6.564, 10.093, 10.927], [1.939, 0.596, 11.294], [3.847, 6.454, 11.55], [5.231, 4.462, 12.187], [7.438, 6.346, 12.471], [5.231, 8.197, 12.459], [5.084, 11.987, 12.548], [2.952, 10.042, 12.744], [7.632, 0.504, 12.9], [2.863, 3.06, 12.884], [0.101, 3.498, 13.133], [1.903, 6.685, 13.108], [0.155, 9.966, 13.232], [2.04, 0.29, 13.574], [6.148, 9.752, 14.7], [4.236, 6.566, 14.69], [6.19, 3.548, 14.811], [4.243, 0.33, 15.08], [1.052, 8.196, 15.437], [1.052, 5.054, 15.46], [1.031, 1.963, 15.62], [0.975, 11.298, 15.698], [6.841, 6.616, 15.793], [3.563, 9.763, 15.853], [3.59, 3.496, 15.881], [6.859, 0.439, 15.968], [2.68, 6.617, 17.462], [2.684, 0.394, 17.614], [7.711, 9.651, 17.51], [7.726, 3.546, 17.535], [5.26, 11.287, 17.963], [5.198, 5.071, 17.888], [5.183, 8.169, 17.859], [5.216, 1.968, 18.016], [0.013, 6.622, 18.544], [0.031, 0.42, 18.686], [2.086, 9.721, 18.584], [2.087, 3.523, 18.614], [6.074, 6.6, 20.377], [6.08, 0.388, 20.446], [4.335, 9.738, 20.386], [4.334, 3.53, 20.433], [3.07, 6.599, 20.364], [3.067, 0.407, 20.463], [7.344, 9.731, 20.37], [7.353, 3.531, 20.433], [0.02, 6.615, 22.156], [0.013, 0.4, 22.276], [2.069, 9.722, 22.152], [2.103, 3.476, 22.258], [5.148, 11.322, 22.865], [5.219, 5.042, 22.936], [5.205, 8.171, 22.824], [5.252, 1.952, 22.939], [2.69, 6.624, 23.247], [2.692, 0.499, 23.355], [7.741, 9.751, 23.22], [7.734, 3.465, 23.341], [6.833, 6.628, 24.871], [6.839, 0.361, 25.047], [3.541, 9.694, 24.874], [3.664, 3.497, 25.108], [1.143, 11.324, 25.211], [1.054, 5.06, 25.16], [1.065, 8.131, 25.228], [1.021, 1.995, 25.472], [4.172, 6.625, 25.943], [4.2, 0.558, 26.139], [6.248, 9.756, 25.748], [6.29, 3.458, 26.23]]}}], "notes_on_the_results": {"notes": ["in cell 1 the two interfaces together are rich in the semiconductor's anions, as the search could choose among a face's endings and add atoms; a real contact with fewer to draw on could have another barrier", "in its cell the two crystals have mixed, so the interface isn't abrupt: the barrier there is that of the mixed layer found, and not of the contact's own crystal and face, and the interface energy includes the heat of that reaction, as far as this thin cell and short search let it go", "the search could add or remove atoms at the chemical potentials given, as if from a reservoir, and the interface energy includes what that gained; had the two crystals been their only source, with pure elements left over or the alloy's proportions shifted, the same cells would give −0.16 J/m², or less if those elements reacted in turn", "along (001) this ordered alloy is a stack of pure planes, and the search tried only three of each face's four endings, so which parent compound's layer meets the contact, and a surplus of up to a plane, may come from that limit or from only a slight preference"]}, "run_times": ["structure search with the learned potential PET-MAD (182 atoms): 957 s on 16 vCPUs (AMD EPYC).", "r²SCAN relaxation in our DFT code (182 atoms): 242 s on 60 vCPUs (Intel Xeon).", "r²SCAN single point in our DFT code (182 atoms): 214 s on 60 vCPUs (AMD EPYC)."]}